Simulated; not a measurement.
{"formula": "NH4Br", "space_group": "P-43m", "property": "band gap", "method": {"name": "HSE06, without phonons or spin–orbit coupling, but for the values that name the coupling", "program": "dft", "known_error": "In our tests on crystals of molecules or rare-gas atoms, HSE06's gap was 2 to 4.6 eV narrower than our G₀W₀'s and 3.8 narrower than one measured band gap, though 0.3 above one edge of absorption."}, "values": {"band_gap_eV": 5.5, "gap_type": "indirect", "valence_top_at": "M", "conduction_bottom_at": "Γ", "least_direct_gap_eV": 5.58, "least_direct_gap_at": "Γ", "band_gap_with_spin_orbit_eV": 5.41}, "structure": {"cell": {"a": 3.985}, "sites": [["N", "1a", 0, 0, 0], ["H", "4e", 0.1496, 0.1496, 0.1496], ["Br", "1b", 0.5, 0.5, 0.5]], "relaxed_in": "r²SCAN+rVV10", "starting_structure": "a measured one, of the deuterated compound, from the Crystallography Open Database"}, "ground_state": {"method": "r²SCAN+rVV10", "program": "dft", "energy_above_hull_meV_per_atom": 0, "band_gap_eV": 4.8, "magnetic_order": "none"}, "notes_on_the_results": {"notes": ["The gap with spin–orbit coupling is HSE06's, less the 0.09 eV that the coupling takes from the gap in r²SCAN on this structure.", "In r²SCAN the coupling makes the gap direct."]}, "run_times": {"this_property": ["HSE06 single point with band energies (6 atoms, 5×5×5 k-mesh, bands at 2 k-points): 6 s on 16 vCPUs (AMD EPYC).", "r²SCAN single point, 2 runs (6 atoms): 4 s (128 k-points) and 5 s (686 k-points) on 4 vCPUs (AMD EPYC).", "r²SCAN single point with band energies, 2 runs (6 atoms, 128 k-points): 4 s (bands at 6 k-points) and 5 s (bands at 45 k-points) on 4 vCPUs (AMD EPYC).", "r²SCAN+SOC single point with band energies (6 atoms, 128 k-points, with a search for the band edges over many further k-points): 6 s on 16 vCPUs (AMD EPYC).", "Together these used 4.4 vCPU-minutes.", "Of these, the runs added for a study of the band edges with spin–orbit coupling (methods run: r²SCAN, r²SCAN+SOC) used 2.8 vCPU-minutes.", "A calculation may also rest on runs that weren't added for it."]}}